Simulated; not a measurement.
{"series": "H on the dangling bonds in a stack of Al₂O₃ on In₀.₅Ga₀.₅As(110)", "what_changes": "the site", "about": "These values are gathered from the members' own records, and the series may have further members that aren't given here. A pair of members is compared in the methods that have both. The methods disagree on it if two put it in opposite orders, each by more than any stated margin, and it's otherwise too close to tell if one is within that margin. Signs are counted likewise. A percentage is null where the mean size is within the margin. Agreement between methods doesn't show that they're right.", "quantities": [{"quantity": "the binding energy against the free atoms or radicals, in eV, with the Fermi level at mid-gap in In₀.₅Ga₀.₅As", "methods_and_checks": ["Plane-wave PAW DFT, with waves that fade out about a cutoff of 510 eV and end at 561, the one k-point (¼, ¼, ¼) and 0.01 eV of Gaussian smearing. The meta-GGA r²SCAN and the screened hybrid HSE06 each relaxed all the atoms, at a fixed lattice. The learned potential PET-MAD proposed the forms. Each defect is in its lowest held charge, and a group such as OH is whole unless a note says otherwise. A layer's band edges are calculated apart, in the same functional on a k-mesh, and lined up by the potential at its inner atoms. They are the bulk material's, and lack a thin layer's confinement, though a monolayer's are those of the lone sheet. A crystal's have r²SCAN's shift from spin–orbit coupling, which nothing else has, and a glass's lie in the tails of its bands. Against 10 measured activation energies of H₂'s reaction with dangling bonds and of the H's loss, with zero-point terms, HSE06 was 0.35 eV off on average (16% of their size). That missed our marks, but beat predicting no change between like cases. The others' mean misses were: HISS 0.36 eV (17%), r²SCAN 0.39 eV (18%). At the Si and Ge of a channel, its barriers counted from H₂ in the gas were on average 0.33 eV too low (21%), and its energies to free an H atom 0.48 eV too high (18%). Some of the measured barriers count from H₂ dissolved in the oxide, which could move that first error by 0.1 eV (6%) either way. Those are all in Si, SiGe, SiC or SiO₂, and no other material's, passivant's or step's energy was checked. r²SCAN's anharmonic X–H stretches were on average 2.6% from 12 measured ones, some of them on free surfaces. That failed our check, as it did no better between like cases than predicting no change. Against 10 measured levels of dangling bonds at Si and SiC under SiO₂, HSE06 was 0.58 eV off on average (28% of the gap). That failed our check, as it did no better between like cases than predicting no change. On Si its +1/0 levels were on average 0.31 eV too low (28%), and its 0/−1 levels 0.13 eV too high (12%). On SiC those of a C adatom over a second-layer C, which may not be the measured centre, were 2.01 eV too high (62%). Against 46 measured levels of main-group defects in bulk crystals, placed in the middle of such stacks' channels, HSE06 gave a value for 43, and was 0.13 eV off on average (7% of the gap). That missed our marks, but beat predicting no change between like cases. Against 24 measured levels of transition metals placed likewise, HSE06 was 0.18 eV off on average (13% of the gap). That passed our check. Against 9 measured levels in insulators, which are less surely assigned, HSE06 gave a value for 7, and was 0.54 eV off on average (8% of the insulator's calculated gap), mostly too low. That missed our marks, but beat predicting no change between like cases. Against 36 measured valence offsets at insulators, HSE06 was 0.73 eV off on average (36% of their size), mostly too low. That missed our marks, but beat predicting no change between like cases. HSE06's isotropic hyperfine couplings were a median of 22% from 9 measured ones. That missed our marks, but beat predicting no change between like cases. For Al₂O₃ on In₀.₅Ga₀.₅As(110), the HSE06 barrier for holes from In₀.₅Ga₀.₅As into amorphous Al₂O₃, as a mean over its interfaces, is 1.04 eV (39%) over one laboratory's measurement. For Al₂O₃ on In₀.₅Ga₀.₅As(110), the HSE06 barrier for electrons from the valence edge of In₀.₅Ga₀.₅As into amorphous Al₂O₃, as a mean over its interfaces, is 1.63 eV (48%) under the median of 2 laboratories' measurements. On Al₂O₃ on In₀.₅Ga₀.₅As(110): Its faces' As was allowed to bond to the film's metal but not to O, which sets a large dipole. Six As and two Ga atoms there are threefold. In HSE06 the film's bands, and probably its defects' levels with them, lie 1.5 eV lower against the channel than on a cation-terminated (001) face, and the barrier for electrons is 1.2 eV in place of 2.8. Measured barriers are nearer the latter."], "members": [{"member": "a dangling bond on As, backed by two Ga and one In, at H112, 0.6 Å into the In₀.₅Ga₀.₅As from interface 1, the upper (110) face of In₀.₅Ga₀.₅As under Al₂O₃", "note": "At mid-gap HSE06 has the charge −1 when bare, and 0 with the passivant. Bare: In HSE06's charge 0 and −1 every held start rebonded, so that the defect left the site at which it was made, or spread into the glass. With the passivant: In HSE06 these atoms have left their sites in the clean stack, by up to 1.7 Å: in charge +2, O113. The energies and levels of such a charge include that rearrangement. With the passivant: In charge +2 the atoms ended in different forms in HSE06 and r²SCAN, so part of their difference is one of structure. ", "HSE06": 1.85, "HISS": 1.92, "r²SCAN": 1.8}, {"member": "a dangling bond on As, backed by two Ga and one In, at H120, 1.0 Å into the In₀.₅Ga₀.₅As from interface 2, the lower (110) face of In₀.₅Ga₀.₅As under Al₂O₃", "note": "At mid-gap HSE06 has the charge −1 when bare, and 0 with the passivant. ", "HSE06": 2.15, "HISS": 2.13, "r²SCAN": 2.16}, {"member": "a dangling bond on Ga, backed by three As, at H110, 1.1 Å into the In₀.₅Ga₀.₅As from interface 1, the upper (110) face of In₀.₅Ga₀.₅As under Al₂O₃", "note": "At mid-gap HSE06 has the charge +1 when bare, and 0 with the passivant.", "HSE06": 2.16, "HISS": 2.29, "r²SCAN": 2.35}, {"member": "a dangling bond on Ga, backed by three As, at H118, 0.8 Å into the In₀.₅Ga₀.₅As from interface 2, the lower (110) face of In₀.₅Ga₀.₅As under Al₂O₃", "note": "At mid-gap HSE06 has the charge +1 when bare, and 0 with the passivant.", "HSE06": 2.07, "HISS": 2.11, "r²SCAN": 2.27}], "agreement": {"margin": 0.05, "all methods": {"on_each_member's_sign": {"agree": 4, "disagree": 0}, "on_each_pair's_order": {"agree": 4, "disagree": 1, "too_close_to_tell": 1}}, "HISS against HSE06": {"on_each_member's_sign": {"agree": 4, "disagree": 0}, "on_each_pair's_order": {"agree": 4, "disagree": 0, "too_close_to_tell": 2}, "mean_difference": 0.055, "mean_absolute_difference_as_percent_of_the_mean_size": 3.2, "mean_absolute_difference_in_changes_between_members_as_percent_of_their_mean_size": 47.5}, "r²SCAN against HSE06": {"on_each_member's_sign": {"agree": 4, "disagree": 0}, "on_each_pair's_order": {"agree": 4, "disagree": 1, "too_close_to_tell": 1}, "mean_difference": 0.0875, "mean_absolute_difference_as_percent_of_the_mean_size": 5.5, "mean_absolute_difference_in_changes_between_members_as_percent_of_their_mean_size": 92.1}}}, {"quantity": "the energy that passivation takes up, in eV, with atoms exchanged with their elements and the Fermi level at mid-gap in In₀.₅Ga₀.₅As", "methods_and_checks": ["Plane-wave PAW DFT, with waves that fade out about a cutoff of 510 eV and end at 561, the one k-point (¼, ¼, ¼) and 0.01 eV of Gaussian smearing. The meta-GGA r²SCAN and the screened hybrid HSE06 each relaxed all the atoms, at a fixed lattice. The learned potential PET-MAD proposed the forms. Each defect is in its lowest held charge, and a group such as OH is whole unless a note says otherwise. A layer's band edges are calculated apart, in the same functional on a k-mesh, and lined up by the potential at its inner atoms. They are the bulk material's, and lack a thin layer's confinement, though a monolayer's are those of the lone sheet. A crystal's have r²SCAN's shift from spin–orbit coupling, which nothing else has, and a glass's lie in the tails of its bands. Against 10 measured activation energies of H₂'s reaction with dangling bonds and of the H's loss, with zero-point terms, HSE06 was 0.35 eV off on average (16% of their size). That missed our marks, but beat predicting no change between like cases. The others' mean misses were: HISS 0.36 eV (17%), r²SCAN 0.39 eV (18%). At the Si and Ge of a channel, its barriers counted from H₂ in the gas were on average 0.33 eV too low (21%), and its energies to free an H atom 0.48 eV too high (18%). Some of the measured barriers count from H₂ dissolved in the oxide, which could move that first error by 0.1 eV (6%) either way. Those are all in Si, SiGe, SiC or SiO₂, and no other material's, passivant's or step's energy was checked. r²SCAN's anharmonic X–H stretches were on average 2.6% from 12 measured ones, some of them on free surfaces. That failed our check, as it did no better between like cases than predicting no change. Against 10 measured levels of dangling bonds at Si and SiC under SiO₂, HSE06 was 0.58 eV off on average (28% of the gap). That failed our check, as it did no better between like cases than predicting no change. On Si its +1/0 levels were on average 0.31 eV too low (28%), and its 0/−1 levels 0.13 eV too high (12%). On SiC those of a C adatom over a second-layer C, which may not be the measured centre, were 2.01 eV too high (62%). Against 46 measured levels of main-group defects in bulk crystals, placed in the middle of such stacks' channels, HSE06 gave a value for 43, and was 0.13 eV off on average (7% of the gap). That missed our marks, but beat predicting no change between like cases. Against 24 measured levels of transition metals placed likewise, HSE06 was 0.18 eV off on average (13% of the gap). That passed our check. Against 9 measured levels in insulators, which are less surely assigned, HSE06 gave a value for 7, and was 0.54 eV off on average (8% of the insulator's calculated gap), mostly too low. That missed our marks, but beat predicting no change between like cases. Against 36 measured valence offsets at insulators, HSE06 was 0.73 eV off on average (36% of their size), mostly too low. That missed our marks, but beat predicting no change between like cases. HSE06's isotropic hyperfine couplings were a median of 22% from 9 measured ones. That missed our marks, but beat predicting no change between like cases. For Al₂O₃ on In₀.₅Ga₀.₅As(110), the HSE06 barrier for holes from In₀.₅Ga₀.₅As into amorphous Al₂O₃, as a mean over its interfaces, is 1.04 eV (39%) over one laboratory's measurement. For Al₂O₃ on In₀.₅Ga₀.₅As(110), the HSE06 barrier for electrons from the valence edge of In₀.₅Ga₀.₅As into amorphous Al₂O₃, as a mean over its interfaces, is 1.63 eV (48%) under the median of 2 laboratories' measurements. On Al₂O₃ on In₀.₅Ga₀.₅As(110): Its faces' As was allowed to bond to the film's metal but not to O, which sets a large dipole. Six As and two Ga atoms there are threefold. In HSE06 the film's bands, and probably its defects' levels with them, lie 1.5 eV lower against the channel than on a cation-terminated (001) face, and the barrier for electrons is 1.2 eV in place of 2.8. Measured barriers are nearer the latter."], "members": [{"member": "a dangling bond on As, backed by two Ga and one In, at H112, 0.6 Å into the In₀.₅Ga₀.₅As from interface 1, the upper (110) face of In₀.₅Ga₀.₅As under Al₂O₃", "note": "At mid-gap HSE06 has the charge −1 when bare, and 0 with the passivant. Bare: In HSE06's charge 0 and −1 every held start rebonded, so that the defect left the site at which it was made, or spread into the glass. With the passivant: In HSE06 these atoms have left their sites in the clean stack, by up to 1.7 Å: in charge +2, O113. The energies and levels of such a charge include that rearrangement. With the passivant: In charge +2 the atoms ended in different forms in HSE06 and r²SCAN, so part of their difference is one of structure. ", "HSE06": 0.42, "HISS": 0.34, "r²SCAN": 0.54}, {"member": "a dangling bond on As, backed by two Ga and one In, at H120, 1.0 Å into the In₀.₅Ga₀.₅As from interface 2, the lower (110) face of In₀.₅Ga₀.₅As under Al₂O₃", "note": "At mid-gap HSE06 has the charge −1 when bare, and 0 with the passivant. ", "HSE06": 0.12, "HISS": 0.13, "r²SCAN": 0.17}, {"member": "a dangling bond on Ga, backed by three As, at H110, 1.1 Å into the In₀.₅Ga₀.₅As from interface 1, the upper (110) face of In₀.₅Ga₀.₅As under Al₂O₃", "note": "At mid-gap HSE06 has the charge +1 when bare, and 0 with the passivant.", "HSE06": 0.1, "HISS": -0.03, "r²SCAN": -0.02}, {"member": "a dangling bond on Ga, backed by three As, at H118, 0.8 Å into the In₀.₅Ga₀.₅As from interface 2, the lower (110) face of In₀.₅Ga₀.₅As under Al₂O₃", "note": "At mid-gap HSE06 has the charge +1 when bare, and 0 with the passivant.", "HSE06": 0.2, "HISS": 0.15, "r²SCAN": 0.06}], "agreement": {"margin": 0.05, "all methods": {"on_each_member's_sign": {"agree": 3, "disagree": 0, "too_close_to_tell": 1}, "on_each_pair's_order": {"agree": 4, "disagree": 1, "too_close_to_tell": 1}}, "HISS against HSE06": {"on_each_member's_sign": {"agree": 3, "disagree": 0, "too_close_to_tell": 1}, "on_each_pair's_order": {"agree": 4, "disagree": 0, "too_close_to_tell": 2}, "mean_difference": -0.0625, "mean_absolute_difference_as_percent_of_the_mean_size": 32.1, "mean_absolute_difference_in_changes_between_members_as_percent_of_their_mean_size": 43.3}, "r²SCAN against HSE06": {"on_each_member's_sign": {"agree": 3, "disagree": 0, "too_close_to_tell": 1}, "on_each_pair's_order": {"agree": 4, "disagree": 1, "too_close_to_tell": 1}, "mean_difference": -0.0225, "mean_absolute_difference_as_percent_of_the_mean_size": 51.2, "mean_absolute_difference_in_changes_between_members_as_percent_of_their_mean_size": 91.3}}}]}